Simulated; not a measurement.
{"formula": "Sc2MgHfAs4", "space_group": "P2/m", "property": "Bader charges", "method": {"name": "r²SCAN, with Bader's analysis of the density", "program": "our DFT code", "known_error": "In our tests on over 100 crystals, our DFT code's and VASP's mean charges of an element differed by 0.01 e in the median, and by about 0.3 e at most, in perchlorates, where our DFT code's match a calculation with all the electrons."}, "notes": ["Sites are numbered by element in the order of the structure's list, and are given only where an element's atoms differ by 0.05 e or more.", "A Bader charge is not an oxidation state: in a salt it's usually smaller, and in an alloy it also counts how the atoms share the space.", "Our own script averages the atoms' charges, and gives any maximum of the density on a bond between two like atoms of a non-metal or metalloid to those atoms.", "Electrons between the atoms, as in an electride, count as an atom's unless the density has a maximum there.", "The values leave out spin–orbit coupling."], "values": {"mean_charges_e": {"Sc": 1.68, "Mg": 1.67, "Hf": 1.88, "As": -1.73}, "charges_of_unlike_sites_e": {"As1": -1.77, "As2": -1.68}, "mean_basin_volumes_Å3": {"Sc": 11.1, "Mg": 6.0, "Hf": 14.1, "As": 30.3}}, "structure": {"cell": {"a": 6.689, "b": 3.862, "c": 6.717, "beta": 109.53}, "sites": [["Sc", "1a", 0, 0, 0], ["Sc", "1f", 0, 0.5, 0.5], ["Mg", "1e", 0.5, 0.5, 0], ["Hf", "1g", 0.5, 0, 0.5], ["As", "2m", 0.2515, 0, 0.7473], ["As", "2n", 0.2512, 0.5, 0.2536]], "relaxed_in": "r²SCAN", "starting_structure": "a calculated one from the Alexandria database"}, "ground_state": {"method": "r²SCAN", "program": "our DFT code", "energy_above_hull_meV_per_atom": 26, "magnetic_order": "none"}, "run_times": {"this_property": ["Our DFT code, r²SCAN single point with Bader charges (8 atoms, 560 k-points): 14 s on 16 vCPUs (AMD EPYC)."]}}